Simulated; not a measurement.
{"formula": "LaCu3P2", "space_group": "C2/m", "property": "electric field gradients and quadrupole couplings", "method": {"name": "r²SCAN", "program": "dft", "known_error": "In our tests on 74 crystals, 83 quadrupole couplings of various elements lay typically 10% from the measured ones, and within 25% four times in five, though small ones can be far off."}, "notes": ["The gradients are for atoms at rest. Vzz is the tensor's principal value of largest size. A coupling is the size of eQVzz/h, for the isotope's tabulated quadrupole moment Q (Stone, IAEA, INDC(NDS)-0833, 2021). A site's number counts its element's sites in the structure's order."], "caution": "Some of these results are doubtful; see the notes after them.", "values": {"sites": {"La": {"Vzz_1e21_V_per_m2": 6.08, "asymmetry": 0.34, "isotope": "139La", "quadrupole_coupling_size_MHz": 30.3, "highest_NQR_line_MHz": 6.42}, "Cu1": {"Vzz_1e21_V_per_m2": 4.68, "asymmetry": 0.5, "Vzz_axis": "at 88° to its shortest bond (to P)", "isotope": "63Cu", "quadrupole_coupling_size_MHz": 24.9, "highest_NQR_line_MHz": 13.0}, "Cu2": {"Vzz_1e21_V_per_m2": -3.46, "asymmetry": 0.23, "Vzz_axis": "along a", "isotope": "63Cu", "quadrupole_coupling_size_MHz": 18.4, "highest_NQR_line_MHz": 9.29}, "Cu3": {"Vzz_1e21_V_per_m2": 2.66, "asymmetry": 0.73, "Vzz_axis": "at 82° to its shortest bond (to P)", "isotope": "63Cu", "quadrupole_coupling_size_MHz": 14.2, "highest_NQR_line_MHz": 7.69}, "P1": {"Vzz_1e21_V_per_m2": -1.6, "asymmetry": 0.55}, "P2": {"Vzz_1e21_V_per_m2": 1.71, "asymmetry": 0.78}}}, "structure": {"cell": {"a": 14.881, "b": 3.948, "c": 7.482, "beta": 116.28}, "sites": [["La", "4i", 0.1359, 0, 0.0417], ["Cu", "4i", 0.0627, 0, 0.4036], ["Cu", "4i", 0.3105, 0, 0.5637], ["Cu", "4i", 0.3986, 0, 0.3503], ["P", "4i", 0.2043, 0, 0.7103], ["P", "4i", 0.4836, 0, 0.7718]], "relaxed_in": "r²SCAN", "starting_structure": "a calculated one from the Alexandria database"}, "ground_state": {"method": "r²SCAN", "program": "dft", "energy_above_hull_meV_per_atom": 4, "magnetic_order": "none"}, "notes_on_the_results": {"notes": ["By Löwdin's projections, Cu1's d orbitals hold 9.74 electrons, and dxy + dx²−y² − (dxz + dyz)/2 − dz² is −0.08, with z along the axis of Vzz; Cu2's d orbitals hold 9.75 electrons, and dxy + dx²−y² − (dxz + dyz)/2 − dz² is +0.05, with z along the axis of Vzz; Cu3's d orbitals hold 9.74 electrons, and dxy + dx²−y² − (dxz + dyz)/2 − dz² is −0.02, with z along the axis of Vzz. These counts move charge from anions to cations, so they compare only between sites with like neighbours, and to about 0.03 electron. A positive imbalance makes Vzz more positive, but uneven p orbitals, which aren't counted, often outweigh it.", "At La, P1 and P2, a coarser mesh of k-points may change the gradient by up to a quarter, or by 0.04 × 10²¹ V/m² where it is small.", "The remaining notes are on the crystal's structure and ground state.", "The ground state's bands, in r²SCAN, touch or overlap only slightly, and that functional can close a real gap."]}, "run_times": {"this_property": ["r²SCAN single point with electric field gradients, 2 runs (12 atoms): 16 s (525 k-points) and 40 s (1,024 k-points) on 16 vCPUs.", "r²SCAN single point (12 atoms, 525 k-points): 25 s on 16 vCPUs (AMD EPYC).", "Together these used 22 vCPU-minutes."]}}